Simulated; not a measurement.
{"series": "Si2H6* + Cl* → SiH3SiH2* + HCl* on NbSi₂(10-12)", "what_changes": "the layer that covers the face", "about": "These values are gathered from the members' own records, and the series may have further members that aren't given here. A pair of members is compared in the methods that have both. The methods disagree on it if two put it in opposite orders, each by more than any stated margin, and it's otherwise too close to tell if one is within that margin. Signs are counted likewise. A percentage is null where the mean size is within the margin. Agreement between methods doesn't show that they're right.", "quantities": [{"quantity": "the top above the reactants, in eV", "methods_and_checks": ["Plane-wave PAW DFT. rev-vdW-DF2 made the structures and vibrations, from starts that learned potentials proposed, and r²SCAN+rVV10, optB88-vdW and RPBE are single points on those structures. optB88-vdW is close kin to rev-vdW-DF2, so their agreement shows little. RPBE has no dispersion, so it binds large fragments too weakly, to the slab and to each other. A star marks what is adsorbed. Energies are electronic, with no zero-point energy unless they say so. PET-MAD ran with D3 dispersion. A covered cell keeps its whole layer, and no barrier to getting through that is counted. Against 15 barriers of small molecules on Ru, Rh, Ir and NiAl, derived from measurements (three are those of functionals that match molecular beams, one of them RPBE), the mean absolute error was 0.41 eV (46% of the mean size) in rev-vdW-DF2, 0.50 (55%) in r²SCAN+rVV10, 0.35 (39%) in optB88-vdW and 0.16 (18%) in RPBE. On average rev-vdW-DF2 put the 7 from the gas 0.56 eV (77%) too low, the 5 splittings on the surface 0.29 eV (31%) too low and the 3 recombinations 0.28 eV (22%) too high. In rev-vdW-DF2, 29 differences between them of over 0.2 eV (0.87 on average) were 58% off, and 86% had the right sign. So rev-vdW-DF2 missed our pass mark (0.2 eV and 25%, with differences under 50% off and 85% right in sign). RPBE met it. Trends between faces are barely tested. No measured case had a halogen, a precursor or a large ligand, or was on Mo or a silicide. That check is of clean faces. Among spectators only two values were checked, water's binding among O on Ru and CO's barrier to burning among O on Rh (with 0.44 of a layer, against the measured 0.5), and the mean absolute error was 0.18 eV (20% of the mean size) in rev-vdW-DF2, 0.33 (37%) in r²SCAN+rVV10, 0.18 (21%) in optB88-vdW and 0.27 (30%) in RPBE. These are too few for a pass."], "members": [{"member": "none", "rev-vdW-DF2": 1.29, "r²SCAN+rVV10": 1.38, "optB88-vdW": 1.24, "RPBE": 1.37}, {"member": "Cl*, 14 in the cell, or 9.1 a nm²", "note": "Its own record lists doubts. ", "rev-vdW-DF2": 2.34, "r²SCAN+rVV10": 2.47, "optB88-vdW": 2.46, "RPBE": 2.93}], "agreement": {"margin": 0.05, "all methods but RPBE": {"on_each_member's_sign": {"agree": 2, "disagree": 0}, "on_each_pair's_order": {"agree": 1, "disagree": 0}}, "all methods": {"on_each_member's_sign": {"agree": 2, "disagree": 0}, "on_each_pair's_order": {"agree": 1, "disagree": 0}}, "r²SCAN+rVV10 against rev-vdW-DF2": {"on_each_member's_sign": {"agree": 2, "disagree": 0}, "on_each_pair's_order": {"agree": 1, "disagree": 0}, "mean_difference": 0.11, "mean_absolute_difference_as_percent_of_the_mean_size": 6.1, "mean_absolute_difference_in_changes_between_members_as_percent_of_their_mean_size": 3.8}, "optB88-vdW against rev-vdW-DF2": {"on_each_member's_sign": {"agree": 2, "disagree": 0}, "on_each_pair's_order": {"agree": 1, "disagree": 0}, "mean_difference": 0.035, "mean_absolute_difference_as_percent_of_the_mean_size": 4.7, "mean_absolute_difference_in_changes_between_members_as_percent_of_their_mean_size": 16.2}, "RPBE against rev-vdW-DF2": {"on_each_member's_sign": {"agree": 2, "disagree": 0}, "on_each_pair's_order": {"agree": 1, "disagree": 0}, "mean_difference": 0.335, "mean_absolute_difference_as_percent_of_the_mean_size": 18.5, "mean_absolute_difference_in_changes_between_members_as_percent_of_their_mean_size": 48.6}}}]}